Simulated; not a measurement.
{"formula": "Cu3V4O12", "space_group": "Im-3", "property": "magnetocrystalline anisotropy and orbital moments", "method": {"name": "r²SCAN with spin–orbit coupling, by second variation with a local stand-in for r²SCAN's exchange–correlation kernel in the spins' response", "program": "dft", "known_error": "On 20 ferromagnetic metals in our tests, given their measured structures and orders, it had the measured easy direction for 15 and the anisotropy constant within a factor of two for 10, but another order can reverse its sign."}, "notes": ["The finest k-mesh has 216 points, with 109 empty bands and a smearing of 0.1 eV.", "In the calculated order, spins are opposed in all of the Cu–V pairs at 3.11 Å and in none of the Cu–Cu pairs at 3.59 Å. The real crystal's pattern can be another.", "The remaining notes are on the crystal's structure and ground state.", "r²SCAN+U can choose the wrong magnetic order, or give one to a crystal that really has none."], "caution": "The crystal's structure or ground state is in some doubt; see the notes after the results.", "structure": {"cell": {"a": 7.189}, "sites": [["Cu", "6b", 0, 0.5, 0.5], ["V", "8c", 0.25, 0.25, 0.25], ["O", "24g", 0, 0.189, 0.3046]], "relaxed_in": "r²SCAN+U (U = 3 eV on Cu and 1 eV on V)", "starting_structure": "a calculated one from the Materials Project"}, "values": {"anisotropy_constant_MJ_per_m3": null}, "ground_state": {"method": "r²SCAN+U", "program": "dft", "energy_above_hull_meV_per_atom": 67, "magnetic_order": "ferrimagnetic"}, "notes_on_the_results": {"notes": ["None of the figures below is given as a value, since it is an oxide or a halide that comes out as a metal, which is often false and then spoils the anisotropy.", "Spin–orbit coupling is added to the collinear state by second variation. In r²SCAN the spin moments within atomic spheres are Cu 0.48, V −0.29, O 0.08 μB. This calculation leaves out the U, so its moments and gap differ from the ground state's. The net spin moment gives μ₀M = 0.06 T.", "Orbital moments within atomic spheres, in second variation, with the spins along a, and positive where parallel to the atom's spin: Cu 0.035; V −0.009 μB.", "The remaining notes are on the crystal's structure and ground state.", "The crystal comes out as a metal with its U, which suits insulators: a U favours moments, and an order of charges or orbitals that would open a gap can be missed."]}, "run_times": {"this_property": ["r²SCAN single point with force-theorem magnetic anisotropy (19 atoms, 6×6×6 k-mesh, spin-polarised): 27 s on 16 vCPUs (AMD EPYC)."]}}